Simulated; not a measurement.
{"formula": "VMoO5", "space_group": "P1", "property": "relaxed structure and formation energy", "method": {"name": "r²SCAN+U+rVV10 (U = 1 eV on V and 2.7 eV on Mo)", "program": "dft", "known_error": "On oxides and halides with a U in our tests, it missed measured formation enthalpies by 0.03 eV per atom and volumes by 2% on average. Its competing phases and elements may have used any of our builds. Put on one zero, their energies agreed within 0.13 meV per atom in nine of ten, but about one magnetic run in fifty ended in another state."}, "notes": ["The hull is built from a list of measured and predicted phases of these elements, in the same method. Most of those were relaxed by a learned potential and then loosely by DFT, which in a few left the potential's cell as it was.", "The energies of the metals with a U, and of O₂, F₂ and Cl₂, each have a shift that is fitted to measured formation enthalpies.", "A label such as V1 counts that element's sites, in the structure's order.", "The formation energy is relative to V's fitted energy, Mo's fitted energy and O₂'s fitted energy.", "r²SCAN+U+rVV10 can choose the wrong magnetic order, or give one to a crystal that really has none.", "A U can give moments to a compound with one d electron that really has none, as it does the metal SrVO₃, and VO₂, whose ions really pair."], "caution": "Some of these results are doubtful; see the notes after them.", "values": {"formation_energy_eV_per_atom": -2.115, "energy_above_hull_meV_per_atom": 32, "band_gap_eV": 1.1, "gap_is_direct": false, "least_direct_gap_eV": 1.15, "density_g_per_cm3": 4.21, "volume_Å3_per_atom": 12.78, "magnetic_order": "ferromagnetic", "kind_of_order_is_decided_in_this_method": true, "net_moment_μB_per_formula_unit": 1.0, "dimensions_of_bonding": 3, "is_polar": true, "nearest_neighbours_Å": {"V–O": 1.6, "Mo–O": 1.69}, "neighbours": {"V1, V2, V3 and V5": "6 O (1 at 1.60 to 1.62, 4 at 1.89 to 2.03 and 1 at 2.32 to 2.41 Å) [VO₆ octahedron, uneven bonds, angles 75 to 105°]", "V4": "6 O (5 at 1.61 to 2.12 and 1 at 2.41 Å) [VO₆ octahedron, uneven bonds, angles 74 to 103°]", "Mo1 and Mo2": "6 O at 1.70 to 2.27 Å [MoO₆ octahedron, uneven bonds, angles 75 to 105°]", "Mo3 and Mo4": "6 O (5 at 1.69 to 2.09 and 1 at 2.34 to 2.37 Å) [MoO₆ octahedron, uneven bonds, angles 73 to 103°]", "Mo5": "6 O (1 at 1.69, 4 at 1.93 to 2.02 and 1 at 2.31 Å) [MoO₆ octahedron, uneven bonds, angles 77 to 104°]", "O1, O9 and O11": "2 V (1 at 1.60 to 1.61 and 1 at 2.32 to 2.41 Å) (177 to 179° apart)", "O2, O17 and O19": "2 Mo at 1.94 to 2.02 Å and 1 V at 1.99 to 2.12 Å", "O3 and O7": "1 Mo at 1.88 to 1.89 Å and 2 V at 1.98 to 2.03 Å", "O4, O6 and O14": "2 Mo (1 at 1.69 to 1.71 and 1 at 2.31 to 2.37 Å) (177 to 178° apart)", "O5, O10, O15, O20 and O25": "1 Mo at 1.75 to 1.93 Å and 1 V at 1.73 to 1.92 Å (Mo–O–V 177 to 179°)", "O8 and O12": "2 Mo (1 at 1.89 and 1 at 2.15 to 2.16 Å) and 1 V at 1.99 to 2.00 Å", "O13, O22 and O23": "2 V at 1.87 to 1.95 Å and 1 Mo at 2.00 to 2.09 Å", "O16 and O18": "1 Mo at 1.69 to 1.70 Å and 1 V at 2.39 to 2.41 Å (Mo–O–V 178°)", "O21 and O24": "1 V at 1.62 Å and 1 Mo at 2.25 to 2.27 Å (V–O–Mo 178°)"}, "shortest_distances_of_other_pairs_Å": {"V–Mo": 3.07, "V–V": 3.12, "Mo–Mo": 3.22}, "lowest_mixture_of_other_formulas": [{"formula": "MoO3", "space_group": "P2_1/c", "share_of_atoms": 0.571, "formation_energy_eV_per_atom": -1.884}, {"formula": "VO2", "space_group": "P2_1/c", "share_of_atoms": 0.429, "formation_energy_eV_per_atom": -2.473, "structure_is_from": "our own calculations"}], "energy_above_that_mixture_meV_per_atom": 21}, "measured": ["Measured on VMoO5 (P4/n): band gap 1.6 eV (photoacoustic spectroscopy).", "Measured on VOMoO4 (P4/n): optical gap 0.9 eV (direct allowed extrapolation, lower of two edges, photoacoustic spectroscopy).", "Measured on VMoO5 (P4/n): volume 13.30 Å³/atom (diffraction)."], "structure": {"cell": {"a": 5.457, "b": 6.304, "c": 13.696, "alpha": 77.04, "beta": 91.87, "gamma": 77.76}, "sites": [["V", "1a", 0, 0, 0], ["V", "1a", 0.0585, 0.7925, 0.5796], ["V", "1a", 0.2034, 0.6016, 0.3926], ["V", "1a", 0.594, 0.7886, 0.1953], ["V", "1a", 0.6567, 0.5965, 0.7727], ["Mo", "1a", 0.2311, 0.4304, 0.9702], ["Mo", "1a", 0.4255, 0.1662, 0.8017], ["Mo", "1a", 0.4367, 0.0167, 0.3784], ["Mo", "1a", 0.8273, 0.3785, 0.5948], ["Mo", "1a", 0.829, 0.2137, 0.1743], ["O", "1a", -0.0399, 0.6733, 0.3143], ["O", "1a", -0.0046, 0.2795, 0.0449], ["O", "1a", 0.0619, 0.5193, 0.524], ["O", "1a", 0.0805, 0.1408, 0.2597], ["O", "1a", 0.1226, 0.7013, 0.9865], ["O", "1a", 0.1715, 0.2612, 0.7154], ["O", "1a", 0.2028, 0.8707, 0.4487], ["O", "1a", 0.2583, 0.1243, 0.9211], ["O", "1a", 0.3023, 0.7205, 0.659], ["O", "1a", 0.3297, 0.2966, 0.3873], ["O", "1a", 0.3504, 0.8805, 0.1153], ["O", "1a", 0.3985, 0.4695, 0.8514], ["O", "1a", 0.4488, 0.7385, 0.3175], ["O", "1a", 0.4853, 0.3333, 0.0574], ["O", "1a", 0.5367, 0.8945, 0.7865], ["O", "1a", 0.5683, 0.4661, 0.5122], ["O", "1a", 0.5817, 0.0783, 0.2504], ["O", "1a", 0.6976, 0.9258, 0.4604], ["O", "1a", 0.6606, 0.3191, 0.7248], ["O", "1a", 0.7045, 0.5194, 0.1824], ["O", "1a", 0.7634, 0.0723, 0.9158], ["O", "1a", 0.813, 0.6555, 0.6516], ["O", "1a", 0.8336, 0.939, 0.1235], ["O", "1a", 0.8939, 0.5233, 0.8572], ["O", "1a", 0.9338, 0.095, 0.5886]], "relaxed_in": "r²SCAN+U+rVV10 (U = 1 eV on V and 2.7 eV on Mo)", "before_relaxation": {"source": "a calculated one from the Materials Project", "space_group": "P1", "cell": {"a": 6.159, "b": 6.163, "c": 14.484, "alpha": 79.87, "beta": 84.31, "gamma": 79.58}, "sites": [["V", "1a", 0, 0, 0], ["V", "1a", 0.068, 0.8038, 0.5879], ["V", "1a", 0.2056, 0.6036, 0.399], ["V", "1a", 0.6063, 0.8, 0.1996], ["V", "1a", 0.677, 0.6058, 0.7854], ["Mo", "1a", 0.2657, 0.4119, 0.9866], ["Mo", "1a", 0.4162, 0.1886, 0.8005], ["Mo", "1a", 0.4571, 0.0067, 0.3896], ["Mo", "1a", 0.8191, 0.394, 0.5993], ["Mo", "1a", 0.8629, 0.2075, 0.1878], ["O", "1a", 0.0022, 0.6614, 0.3303], ["O", "1a", 0.021, 0.2732, 0.0598], ["O", "1a", 0.0677, 0.5323, 0.5299], ["O", "1a", 0.0732, 0.1501, 0.2617], ["O", "1a", 0.1411, 0.6956, 0.9932], ["O", "1a", 0.2123, 0.2493, 0.7239], ["O", "1a", 0.2196, 0.8723, 0.4629], ["O", "1a", 0.2599, 0.1293, 0.9293], ["O", "1a", 0.2674, 0.747, 0.6576], ["O", "1a", 0.3426, 0.2966, 0.3923], ["O", "1a", 0.4089, 0.8584, 0.1281], ["O", "1a", 0.4255, 0.4676, 0.8612], ["O", "1a", 0.4562, 0.7377, 0.3275], ["O", "1a", 0.4707, 0.3552, 0.0628], ["O", "1a", 0.5475, 0.8835, 0.7924], ["O", "1a", 0.6086, 0.4553, 0.5259], ["O", "1a", 0.6209, 0.0726, 0.2615], ["O", "1a", 0.6663, 0.9501, 0.4639], ["O", "1a", 0.673, 0.3247, 0.7322], ["O", "1a", 0.7419, 0.4951, 0.1926], ["O", "1a", 0.8017, 0.058, 0.9285], ["O", "1a", 0.8276, 0.6659, 0.6629], ["O", "1a", 0.857, 0.9364, 0.1276], ["O", "1a", 0.8713, 0.5496, 0.8576], ["O", "1a", 0.9485, 0.0867, 0.5925]]}}, "notes_on_the_results": {"notes": ["DFT reaches this structure both by itself and after a learned potential has taken the relaxation's first steps. No distortion of lower symmetry was looked for, except any that an order of spins or orbitals brings, so the crystal may be unstable against one.", "Through their 6 O, V1 and V5 each share edges with 2 Mo, and corners with 2 V (V–O–V 147 to 178°) and 3 Mo. Through their 6 O, V2 and V3 each share edges with 1 V and 1 Mo, and corners with 2 V (V–O–V 146 to 179°) and 3 Mo. Through its 6 O, V4 shares edges with 2 Mo, and corners with 4 V (V–O–V 146 to 179°) and 1 Mo. Through their 6 O, Mo1 and Mo2 each share edges with 1 V and 1 Mo, and corners with 3 V and 2 Mo (Mo–O–Mo 147 to 178°). Through their 6 O, Mo3 and Mo4 each share edges with 2 V, and corners with 3 V and 2 Mo (Mo–O–Mo 146 to 178°). Through its 6 O, Mo5 shares edges with 2 V, and corners with 1 V and 4 Mo (Mo–O–Mo 146 to 178°).", "The crystal's strongest bonds, judged by their lengths, formed layers before its relaxation, and now form a three-dimensional network. A bond that joins them, Mo–O, has shortened from 3.12 to 2.25 Å.", "The crystal lies 32 meV per atom above another structure of this formula, one from our own calculations in space group P4/n. That structure has a formation energy of −2.147 eV per atom and 12.5 Å³ per atom, and is listed with 14 atoms in its primitive cell. On its own mesh of k-points, that structure's gap is 1.5 eV in r²SCAN+U+rVV10 (a full calculation may find another magnetic order, and a gap that differs by about 1 eV).", "The MoO₃ in the mixture lies 26 meV per atom below a measured form, which is in space group Pnma (COD 9014987).", "Another structure of this formula, one from the Materials Project in space group P4/n, lies 11 meV per atom below the crystal.", "Occupations of the d shells' natural orbitals, out of 1 for each spin, with U = 2.7 eV on Mo and 1 eV on V: V1, majority 0.93, 0.35, 0.30, 0.29, 0.25 and minority 0.31, 0.24, 0.23 × 2, 0.09; V2, majority 0.90, 0.36, 0.31, 0.30, 0.25 and minority 0.31, 0.24 × 2, 0.23, 0.09; V3, majority 0.91, 0.37, 0.31 × 2, 0.24 and minority 0.32, 0.24 × 2, 0.23, 0.08; V4, majority 0.40, 0.37, 0.33 × 2, 0.30 and minority 0.36, 0.32, 0.29 × 2, 0.20. Other sites are left out.", "The electrons with a U may settle in several states, and this is the lowest that a search found in this cell.", "The band gap is indirect, from a point near k = (0, −0.28, 0.13) to a point near k = (−0.3, 0.41, 0.43). Both edges of the gap belong to the majority spin. The least direct gap within one spin lies at a point near k = (−0.33, 0.25, 0.27). Here k is in the reciprocal axes of the conventional cell.", "The gap in r²SCAN+U+rVV10 may be too narrow, but a U on Mo or W can also open a gap in a crystal that is really a metal."]}, "run_times": {"relaxation_and_ground_state": ["The learned potential PET-OMat, first guess at the structure, which DFT may not use (35 atoms): 23 s on 4 vCPUs (AMD EPYC).", "r²SCAN+U+rVV10 single point, 48 runs: from 14 s (35 atoms, 24 k-points, light settings) to 4.1 min (70 atoms, 48 k-points, spin-polarised) on 16 vCPUs, summing to 38 min.", "r²SCAN+U+rVV10 search for the lowest filling of the orbitals, 3 runs (35 atoms, spin-polarised, light settings): from 22 s (6 k-points) to 81 s (9 k-points) on 16 vCPUs (AMD EPYC), summing to 2.6 min.", "r²SCAN+U+rVV10 relaxation, 7 runs (35 atoms): from 29 s (24 k-points, spin-polarised, 2 steps) to 3.6 min (24 k-points, spin-polarised, 23 steps) on 16 vCPUs, summing to 13 min.", "r²SCAN+U+rVV10 single point, 16 runs (spin-polarised, light settings): from 51 s (35 atoms, 24 k-points) to 4.1 min (70 atoms, 15 k-points) on 16 vCPUs, summing to 45 min.", "r²SCAN+U+rVV10 single point with band energies, 3 runs (35 atoms, 96 k-points, spin-polarised): from 2.0 min to 3.2 min (both of those: bands at 45 k-points) on 16 vCPUs, summing to 8.0 min.", "Together these used 28 vCPU-hours."]}}